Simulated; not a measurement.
{"series": "Substitutes for N, and its vacancy, at the threading mixed (a+c) dislocation in GaN", "what_changes": "the defect", "about": "These values are gathered from the members' own records, and the series may have further members that aren't given here. A pair of members is compared in the methods that have both. The methods disagree on it if two put it in opposite orders, each by more than any stated margin, and it's otherwise too close to tell if one is within that margin. Signs are counted likewise. A percentage is null where the mean size is within the margin. Agreement between methods doesn't show that they're right.", "quantities": [{"quantity": "the binding energy at the best place found, with the Fermi level at mid-gap unless a note says otherwise, in eV (positive for attraction)", "methods_and_checks": ["Plane-wave PAW DFT, on periodic arrays of dislocations 1 to 4 nm apart. r²SCAN relaxed the structures, and the other methods are single points. This kind of calculation missed its small check against measurements. In Si, r²SCAN binds neutral O 44% and neutral B 90% more strongly than measured, and neutral Au 53% more weakly, though measurements average over sites. A weaker check of sites, mostly against images of nitride alloys, passed with 9 of 10: in eight cases in GaN, AlN and diamond (four from one experiment) r²SCAN puts the solute on the observed side of the core, as its size alone would, and in GaN it picks the dislocation that gathers more Al, but not the one that gathers more Mg. Binding energies in other hosts, and the charge levels, are unchecked."], "members": [{"member": "vacancy", "note": "Its charge is +1 at the core and +1 in the perfect crystal. Its record lists doubts.", "r²SCAN": 2.8, "HSE06": 2.78, "dielectric-dependent r²SCAN hybrid": 2.89}, {"member": "H", "note": "Its charge is +2 at the core and +2 in the perfect crystal. Its record lists doubts.", "r²SCAN": 3.03, "HSE06": 3.05, "dielectric-dependent r²SCAN hybrid": 3.11}, {"member": "O", "note": "Its charge is +1 at the core and +1 in the perfect crystal. Its record lists doubts.", "r²SCAN": 1.32, "HSE06": 1.36, "dielectric-dependent r²SCAN hybrid": 1.4}, {"member": "F", "note": "Its charge is +2 at the core and +2 in the perfect crystal. Its record lists doubts.", "r²SCAN": 2.57, "HSE06": 2.62, "dielectric-dependent r²SCAN hybrid": 2.76}, {"member": "P", "note": "Its record lists doubts.", "r²SCAN": 3.04, "HSE06": 3.17, "dielectric-dependent r²SCAN hybrid": 3.34}, {"member": "S", "note": "Its charge is +1 at the core and +1 in the perfect crystal. Its record lists doubts.", "r²SCAN": 1.92, "HSE06": 1.99, "dielectric-dependent r²SCAN hybrid": 2.1}, {"member": "As", "note": "Its record lists doubts.", "r²SCAN": 3.9, "HSE06": 4.05, "dielectric-dependent r²SCAN hybrid": 4.22}, {"member": "Se", "note": "Its charge is +1 at the core and +1 in the perfect crystal. Its record lists doubts."}]}]}